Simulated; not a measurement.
{"formula": "Rb2Li2ThTe4", "space_group": "C2/m", "property": "effective masses", "method": {"name": "r²SCAN+rVV10 without spin–orbit coupling or phonons, as the bare bands' conductivity masses, averaged over each edge's carriers at 300 K", "program": "The DFT code and BoltzTraP2 26.3.1", "known_error": "We have no test on the bands of thorium, whose masses depend strongly on the functional."}, "notes": ["A carrier's mass is the harmonic mean over directions.", "The distance to the next band is the least at one k-point, among the states within 0.1 eV of the edge.", "Values are capped at 50 mₑ. A heavier mass is only rough, and the interpolation's noise can make it far too light.", "In reality an actinide's 5f bands are much changed by spin–orbit coupling and by correlation, which are left out, so the figures for any edge that is made of them are only a rough guide.", "Coordinates of k are in the reciprocal axes of the conventional cell.", "The remaining notes are on the crystal's structure and ground state.", "The gap in r²SCAN+rVV10 is typically 20 to 30% too narrow, by our tests.", "With spin–orbit coupling a gap in r²SCAN+rVV10 is usually too narrow, so it needn't be nearer the real one than the gap without."], "structure": {"cell": {"a": 16.739, "b": 4.603, "c": 8.503, "beta": 109.98}, "sites": [["Rb", "4i", 0.1375, 0, 0.5643], ["Li", "4i", 0.3177, 0, 0.0115], ["Th", "2a", 0, 0, 0], ["Te", "4i", 0.1973, 0, 0.1775], ["Te", "4i", 0.4835, 0, 0.2407]], "relaxed_in": "r²SCAN+rVV10", "starting_structure": "a calculated one from the Alexandria database"}, "values": {"electron_mass_mₑ": 0.71, "electron_masses_by_direction_mₑ": {"along b": 0.42, "along c": 0.55, "normal to the bc plane": "over 50"}, "electron_density_of_states_mass_mₑ": 1.8, "effective_density_of_conduction_states_at_300_K_per_cm3": 6.2e+19, "conduction_bottom_at": "zone-boundary point k = (1, 0, 0)", "distance_to_the_next_conduction_band_eV": 0.85, "hole_mass_mₑ": 1.2, "hole_masses_by_direction_mₑ": {"along b": 0.62, "along a": 1.3, "normal to the ab plane": 7.5}, "hole_density_of_states_mass_mₑ": 2.5, "effective_density_of_valence_states_at_300_K_per_cm3": 9.9e+19, "valence_top_at": "Γ", "distance_to_the_next_valence_band_eV": 0.01}, "ground_state": {"method": "r²SCAN+rVV10", "program": "dft", "energy_above_hull_meV_per_atom": 0, "magnetic_order": "none"}, "notes_on_the_results": {"notes": ["The conduction band comes within 0.02 eV of its bottom at Γ too.", "Electrons, whose edge lies at the zone-boundary point k = (1, 0, 0): 0.42 mₑ along b, 0.55 along c and 1300 normal to the bc plane, with a harmonic mean of 0.71. Their band comes within 0.02 eV of that edge at Γ, where the gap counts as direct. Their density-of-states mass, with all bands and valleys, is 1.83 mₑ. At the edge's own wavevector, the next band lies 0.95 eV higher. Among the states within 0.1 eV of the edge, that vertical distance falls to about 0.85 eV."]}, "run_times": {"this_property": ["r²SCAN+rVV10 single point with band energies, 5 runs (9 atoms, 36 k-points): from 9 s (bands at 277 k-points) to 16 s (bands at 320 k-points) on 16 vCPUs (AMD EPYC), summing to 57 s.", "r²SCAN+rVV10 single point with band energies, 2 runs (9 atoms, 36 k-points): 8 s (bands at 2 k-points) and 10 s (bands at 14 k-points) on 4 vCPUs (AMD EPYC).", "BoltzTraP2, band interpolation and Boltzmann transport (9 atoms, 5 bands, 570 irreducible k-points): 28 s on 4 vCPUs (Intel Xeon).", "Together these used 18 vCPU-minutes."]}}